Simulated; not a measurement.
{"formula": "Mn2Fe3Zn", "space_group": "P4/mmm", "property": "plasma frequency and Fermi velocity", "method": {"name": "r²SCAN", "program": "The DFT code and BoltzTraP2 26.3.1", "known_error": "In our tests on 28 metals, its plasma frequencies missed the measured ones by 13% in the median and were mostly too high, most of all in the magnets Fe and FeSn, at 1.7 and 2.6 times the measured."}, "notes": ["BoltzTraP2 interpolated the bands from 255 irreducible k-points. The sums over the Fermi surface are at 300 K, without spin–orbit coupling. The plasma frequency is Drude's, unscreened. All electrons are taken to have one mean free path λ, which isn't calculated. Correlations that make electrons heavier are left out.", "These are the figures of the magnetic order that is given, and can change much with that order.", "The remaining notes are on the crystal's structure and ground state.", "r²SCAN puts the magnetic metals Cr, Fe and Co too low in energy beside many of their compounds, so one that has been made can seem unstable, most of all where that element is among its competing phases.", "r²SCAN can give a metal moments that are too large, or that the real one lacks, and can choose the wrong order.", "r²SCAN's large moments on Mn made several metals' volumes over 5% too large in our tests."], "caution": "The crystal's structure or ground state is in some doubt; see the notes after the results.", "values": {"plasma_frequency_eV": 3.22, "rms_fermi_velocity_1e5_m_per_s": 3.29, "resistivity_times_mean_free_path_1e-16_ohm_m2": 19.6, "lowest_plasma_frequency_eV": 2.46, "highest_plasma_frequency_eV": 3.54, "resistivity_times_mean_free_path_along_best_axis_1e-16_ohm_m2": 15.8, "resistivity_times_mean_free_path_along_worst_axis_1e-16_ohm_m2": 37.7, "spin_polarisation_of_current_percent": 27}, "structure": {"cell": {"a": 2.583, "c": 11.561}, "sites": [["Mn", "2g", 0, 0, 0.1667], ["Fe", "1c", 0.5, 0.5, 0], ["Fe", "2h", 0.5, 0.5, 0.3338], ["Zn", "1b", 0, 0, 0.5]], "relaxed_in": "r²SCAN", "starting_structure": "a calculated one from the Alexandria database"}, "ground_state": {"method": "r²SCAN", "program": "dft", "energy_above_hull_meV_per_atom": 132, "magnetic_order": "ferrimagnetic"}, "notes_on_the_results": {"notes": ["The plasma frequency is 3.54 eV in the ab plane and 2.46 along c, with a root mean square of 3.22.", "The resistivity times λ is 15.8 × 10⁻¹⁶ Ω m² in the ab plane and 37.7 along c, with a harmonic mean of 19.6.", "The mean plasma frequency is 2.56 eV for the majority spin and 1.95 eV for the minority spin, which add in squares. In these sums the two spins have 0.16 and 0.31 states per eV and atom, with root-mean-square velocities of 4.49 and 2.45 × 10⁵ m/s. With one relaxation time, the current's spin polarisation is 27%, in favour of the majority spin.", "The remaining notes are on the crystal's structure and ground state.", "In its magnetic order, a distortion shifts atoms by up to 0.02 Å, which is averaged out in the structure that is given."]}, "run_times": {"this_property": ["r²SCAN single point with band energies (6 atoms, 1,176 k-points, bands at 108 k-points, spin-polarised): 43 s on 4 vCPUs (AMD EPYC).", "r²SCAN single point with band energies, 2 runs (6 atoms, 1,176 k-points, spin-polarised): 21 s (bands at 320 k-points) and 23 s (bands at 255 k-points) on 16 vCPUs.", "BoltzTraP2, band interpolation and Boltzmann transport, 2 runs (6 atoms, 10 bands): 9 s (108 irreducible k-points) and 11 s (255 irreducible k-points) on 4 vCPUs (AMD EPYC).", "Together these used 16 vCPU-minutes."]}}